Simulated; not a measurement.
{"step": "ScCp2Cl* + AlI2* → ScCp2* + AlClI2*", "abbreviations": {"Cp": "cyclopentadienyl, C5H5"}, "face": "Al₃Sc(111)", "about": "Part of a network of reactions for the thermal atomic layer deposition of Al3Sc on itself. The slab was cut from the crystal at rev-vdW-DF2's lattice (a = 4.094 Å), and is 7.3 Å thick, with its lowest 50% of atoms held and Al and Sc outermost. In rev-vdW-DF2 it had the lowest surface energy of 9 endings of 5 low-index faces that aren't polar, each in its smallest cell, at chemical potentials midway between those of the film's equilibria with its two neighbouring solids. In rev-vdW-DF2's tests of this slab with Cl, CO and an adatom, a finer k-mesh than the energies' moved an energy of adsorption by up to 0.03 eV (2.3%), a wider cell (where the site was the same) by 0.04 eV (2.8%), and more held layers by 0.11 eV (7.6%), where the percentages are of those energies' mean size.", "method": "Plane-wave PAW DFT in our DFT code. rev-vdW-DF2 made the structures and vibrations, from starts that learned potentials proposed, and r²SCAN+rVV10, optB88-vdW and RPBE are single points on those structures. optB88-vdW is close kin to rev-vdW-DF2, so their agreement shows little, and RPBE has no dispersion, so it binds large fragments too weakly. A star marks what is adsorbed. Each fragment is alone in its cell on a clean face, where a film that grows is crowded and rough. Energies are electronic, with no zero-point energy unless they say so. The slab is Al84Sc28, with its lowest 56 atoms held, in a cell of 2.03 nm² by 27.5 Å, with a dipole correction. Its k-mesh is 2×2 shifted for structures and 2×2 shifted for energies, which are extrapolated from a Gaussian smearing of 0.2 eV. Each energy had a search for lower electronic states. rev-vdW-DF2's also tested for a magnet, and the other methods have spin only where it found one. Wavenumbers are with the slab held still, so by the reduced mass the stretch of a bond to one of its atoms is too low, by up to about half where that atom is much the lighter. Reactants and products are each at their lowest found, and apart, from runs that aren't among those timed here. For a metal complex that any cycle doses, a whole silane, H2, O2, O3 and N2O, that is only among the forms in which it lands from the gas. Atoms count as bonded within 1.22 times the sum of their covalent radii plus 0.1 Å, and hollows of different stacking aren't told apart.", "search": "The learned potential PET-MAD began 18 scans and 40 guesses with the bonds half made, and refined the lowest, which it also tried at 24 other places. Another learned potential climbed from 32 copies of the lowest tops. DFT tried 3 of the lowest paths, and a lower one may exist. Moves between sites and conformers are taken to be faster than the step. One calculator jumped between all these structures, which is the likely cause of any warning on its trajectory's energy.", "known_errors": ["Against 15 barriers of small molecules on Ru, Rh, Ir and NiAl, derived from measurements (three are those of functionals that match molecular beams, one of them RPBE), the mean absolute error was 0.41 eV (46% of the mean size) in rev-vdW-DF2, 0.50 (55%) in r²SCAN+rVV10, 0.35 (39%) in optB88-vdW and 0.16 (18%) in RPBE. On average rev-vdW-DF2 put the 7 from the gas 0.56 eV (77%) too low, the 5 splittings on the surface 0.29 eV (31%) too low and the 3 recombinations 0.28 eV (22%) too high. In rev-vdW-DF2, 29 differences between them of over 0.2 eV (0.87 on average) were 58% off, and 86% had the right sign. So rev-vdW-DF2 missed our pass mark (0.2 eV and 25%, with differences under 50% off and 85% right in sign). RPBE met it. Trends between faces are barely tested. No measured case had a halogen, a precursor or a large ligand, or was on Mo or a silicide.", "In all 26 whole reactions that were checked against tabulated enthalpies (of metal halides, carbonyls and RuO₄), all four methods put the way from the gaseous precursor to the film too far uphill, by a mean 1.6 to 1.9 eV a molecule (47% to 57% of the mean size). Their spread doesn't show this error, and how it's shared among the steps is unknown.", "A random 162 steps were searched again on PET-MAD alone, about three times as hard and from another seed. In rev-vdW-DF2 its top was over 0.1 eV lower (about 14% of a typical barrier) in 24, and that much higher in 11. Only 10 of the lower ones were converged saddles that lead to the products, and those were at most 0.5 eV lower.", "As a test of the program alone, VASP made r²SCAN+rVV10 single points on the same structures for 1099 steps of smaller fragments without spin. Its barriers differed from our DFT code's by a mean 0.004 eV (0.6% of their mean size), and by at most 0.03."], "outcome": "The top is a saddle that was converged on DFT's forces, with a negative curvature along its mode. DFT relaxations from its two sides gave the structures before and after it. Those could stop at 0.05 eV/Å, so either may be a shelf and no true minimum.", "top_above_the_reactants_eV": {"rev-vdW-DF2": 0.34, "r²SCAN+rVV10": 0.34, "optB88-vdW": 0.36, "RPBE": 0.59, "range": "0.25 eV, 61% of their mean size (0.02 eV without RPBE)"}, "reaction_energy_eV": {"rev-vdW-DF2": -0.01, "r²SCAN+rVV10": 0.0, "optB88-vdW": 0.09, "RPBE": 0.43, "range": "0.44 eV, 332% of their mean size (0.10 eV without RPBE)", "signs": "too near zero to tell"}, "rates": {"about": "By transition-state theory, at kT/h over the highest in free energy of the top and the two sides, with no tunnelling, diffusion or count of equivalent paths. Where two fragments meet, a constant is per site, and is to be multiplied by both coverages. The adsorbate's atoms vibrate harmonically on a rigid slab, with imaginary modes and those under 50 cm⁻¹ raised to that, which understates the entropy of what is loosely bound.", "°C": [200, 300, 400], "forward": {"rev-vdW-DF2_zero_point_change_to_the_top_eV": -0.04, "rev-vdW-DF2_prefactor_over_the_top_at_300_°C_per_s": "3.4e+12", "log10_rate_constant_per_s": {"rev-vdW-DF2": [9.3, 9.9, 10.3], "r²SCAN+rVV10": [9.3, 9.9, 10.3], "optB88-vdW": [9.1, 9.7, 10.2], "RPBE": [6.6, 7.7, 8.4], "range": [2.7, 2.2, 1.9], "range_without_RPBE": [0.2, 0.2, 0.1]}}, "backward": {"rev-vdW-DF2_zero_point_change_to_the_top_eV": 0.0, "rev-vdW-DF2_prefactor_over_the_top_at_300_°C_per_s": "8.3e+12", "log10_rate_constant_per_s": {"rev-vdW-DF2": [9.1, 9.8, 10.3], "r²SCAN+rVV10": [9.3, 9.9, 10.4], "optB88-vdW": [10.0, 10.5, 10.9], "RPBE": [11.1, 11.4, 11.7], "range": [2.0, 1.6, 1.4], "range_without_RPBE": [0.9, 0.7, 0.6]}}}, "in_rev-vdW-DF2": {"apart": {"ScCp2Cl*": "Cl to 1 Sc", "AlI2*": "Al to 2 Al and 1 Sc; I to 1 Sc (×2)", "AlClI2*": "Al to 2 Al and 1 Sc; Cl to 1 Sc; I to 1 Sc (×2)", "ScCp2*": "Sc to 3 Al and 1 Sc; C to 1 Sc (×5)"}, "along_the_path": {"before": {"eV_against_the_top_on_the_structures_mesh": -0.33, "parting_Sc1–Cl22_Å": 2.72, "forming_Cl22–Al23_Å": 5.14, "bonded": "Sc to 2 Al; H to 1 Sc; Cl to 1 Al and 1 Sc; Al to 3 Al; I to 1 Sc (×2)"}, "top": {"eV_against_the_top_on_the_structures_mesh": 0.0, "parting_Sc1–Cl22_Å": 4.57, "forming_Cl22–Al23_Å": 3.03, "bonded": "Sc to 2 Al; C to 1 Sc; H to 1 Sc; Cl to 1 Sc; Al to 3 Al; I to 1 Sc (×2)"}, "after": {"eV_against_the_top_on_the_structures_mesh": -0.24, "parting_Sc1–Cl22_Å": 4.91, "forming_Cl22–Al23_Å": 2.23, "bonded": "Sc to 2 Al and 1 Sc; C to 1 Sc; H to 1 Sc; Cl to 1 Sc; Al to 2 Al and 1 Sc; I to 1 Sc (×2)"}}, "at_the_top": {"bonds_to_the_slab_Å": {"Sc1–Al(s)": [2.96, 3.38], "C2–Sc(s)": [2.77], "H3–Sc(s)": [2.16], "Cl22–Sc(s)": [2.44], "Al23–Al(s)": [2.62, 2.68, 2.68], "I24–Sc(s)": [3.12], "I25–Sc(s)": [3.09]}, "own_bonds_Å": {"Sc1–C2": 2.6, "Sc1–C4": 2.58, "C2–C4": 1.42, "Sc1–C6": 2.48, "C4–C6": 1.41, "Sc1–C8": 2.45, "C6–C8": 1.43, "Sc1–C10": 2.53, "C2–C10": 1.42, "C8–C10": 1.41, "Sc1–C12": 2.55, "Sc1–C14": 2.51, "C12–C14": 1.42, "Sc1–C16": 2.51, "C14–C16": 1.41, "Sc1–C18": 2.5, "C16–C18": 1.42, "Sc1–C20": 2.55, "C12–C20": 1.42, "C18–C20": 1.42, "Al23–I24": 2.72, "Al23–I25": 2.74}, "bader_charge_e": -0.77, "bader_charges_e": {"Sc1": 1.58, "C2": -0.23, "C4": -0.13, "C6": -0.14, "C8": -0.15, "C10": -0.15, "C12": -0.18, "C14": -0.15, "C16": -0.11, "C18": -0.15, "C20": -0.16, "Cl22": -0.73, "Al23": 0.94, "I24": -0.67, "I25": -0.68}, "work_function_eV": {"clean": 4.43, "with_it": 4.27}, "d_band_centre_of_the_bonded_atoms_when_clean_eV": 1.96, "largest_move_of_a_slab_atom_Å": 0.47, "wavenumbers_cm-1": "66i 24 25 27 30 36 50 56 58 61 74 78 79 94 114 116 126 190 219 224 231 232 236 269 273 314 327 589 591 591 598 760 768 780 787 797 812 820 822 823 842 877 882 899 922 967 981 1011 1027 1036 1043 1057 1062 1127 1131 1223 1227 1344 1345 1361 1364 1416 1418 1422 1424 2876 2985 3106 3119 3123 3126 3136 3141 3152 3159", "structure_Å": "Sc1 0.00 0.00 2.70; C2 1.46 -2.15 2.64; H3 1.97 -2.82 1.93; C4 0.27 -2.48 3.35; H5 -0.45 -3.24 3.05; C6 0.22 -1.69 4.51; H7 -0.57 -1.73 5.26; C8 1.38 -0.86 4.54; H9 1.64 -0.15 5.31; C10 2.15 -1.15 3.39; H11 3.11 -0.71 3.13; C12 -2.00 1.59 2.81; H13 -2.83 1.80 2.13; C14 -2.09 0.70 3.92; H15 -2.88 -0.03 4.08; C16 -1.00 0.98 4.78; H17 -0.81 0.50 5.73; C18 -0.21 1.99 4.19; H19 0.70 2.43 4.60; C20 -0.84 2.39 2.99; H21 -0.52 3.23 2.37; Cl22 2.79 3.62 2.69; Al23 4.66 5.80 1.72; I24 6.96 5.20 3.03; I25 3.79 8.03 3.06; Al(s) 1.98 0.43 0.00; Al(s) -0.78 -0.57 -0.10; Sc(s) 1.43 -2.39 -0.12; Sc(s) 2.59 3.32 0.27; Al(s) 2.96 6.11 -0.25; Al(s) 5.89 7.12 -0.26; Al(s) 5.31 4.09 -0.24; Sc(s) 7.94 5.15 0.06; Sc(s) 3.65 8.85 0.08"}}, "notes": ["ScCp2Cl* is taken as it lands from the gas, with no full bond from its Sc to the slab. A form with one may be much lower, and may be the one in which it lands on another face.", "Whatever has over nine atoms other than H is in a wider cell than the rest. Each energy is taken against its own cell's clean slab."], "run_times": ["a search for a fragment's poses with the learned potential PET-MAD (134 atoms): 1,449 s on 16 vCPUs (Intel Xeon).", "a search for a step's saddles with the learned potential PET-MAD (137 atoms): 1,706 s on 16 vCPUs (Intel Xeon).", "rev-vdW-DF2 search for a saddle and its ends in our DFT code, with the learned potential PET-MAD choosing the steps, 2 runs (137 atoms): 1,000 to 2,332 s each on 16 vCPUs (Intel Xeon).", "rev-vdW-DF2 relaxation of a slab in our DFT code (112 atoms): 53 s on 16 vCPUs (AMD EPYC).", "rev-vdW-DF2 single point on a slab in our DFT code, with a search for lower electronic states, 3 runs (112 to 137 atoms): 47 to 405 s each on 16 vCPUs (AMD EPYC, Intel Xeon).", "r²SCAN+rVV10 single point on a slab in our DFT code, with a search for lower electronic states, 2 runs (112 to 137 atoms): 153 to 334 s each on 16 vCPUs (AMD EPYC, Intel Xeon).", "optB88-vdW single point on a slab in our DFT code, with a search for lower electronic states, 2 runs (112 to 137 atoms): 37 to 90 s each on 16 vCPUs (AMD EPYC, Intel Xeon).", "RPBE single point on a slab in our DFT code, with a search for lower electronic states, 2 runs (112 to 137 atoms): 35 to 37 s each on 16 vCPUs (AMD EPYC).", "searches for saddles and their ends with a learned potential, and not DFT (137 atoms): 19 s on one shared H100.", "rev-vdW-DF2 force constants of an adsorbate by finite differences in our DFT code, 5 runs (137 atoms): 749 to 1,401 s each on 16 vCPUs (AMD EPYC, Intel Xeon)."]}